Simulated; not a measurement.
{"formula": "Al2SbAs", "space_group": "I-42d", "property": "lattice thermal conductivity", "of": {"temperature_K": 300}, "method": {"name": "the phonons' Boltzmann equation with three-phonon, four-phonon and isotope scattering, and wave-like tunnelling between branches, on forces from r²SCAN+rVV10", "program": "The DFT code, phono3py 4.13 and FourPhonon 1.3, with our own scripts for the force constants", "known_error": "In our test of r²SCAN near 300 K on 44 crystals that are bonded in three dimensions, it lay typically 13% above single crystals' measured values and 50% above polycrystals', and one in ten was off by a factor of 2."}, "notes": ["Sb and As are ordered here on sites with like surroundings, over which a real sample may mix them at random. The conductivity is the ordered model's. Scattering by disorder is left out, so the disordered alloy's may be several times lower, above all where it mixes unlike masses.", "The conductivity is a mean over directions, for the perfect lattice as it is at 0 K, whether or not that survives to this temperature.", "The force constants were fitted to the forces in 140 randomly displaced supercells, with Born charges found by perturbation theory with r²SCAN.", "The strongest bonds set the cubic forces' share, which says little of a loosely held atom.", "The carriers' medians are weighted by the heat that each mode carries, and that of the free path needn't be the product of the other two. These medians follow whichever modes still carry the heat, so more scattering can raise them.", "Branches are counted from the lowest at each wavevector.", "The phonons' mesh has 1,210 wavevectors, and a listed mode's share of the heat is that of all its equivalent wavevectors together. The modes nearest Γ also stand for the longer waves that the mesh misses, so their shares, and those of the lowest frequencies, depend on the mesh. The four-phonon rates are sampled at random, so the lifetime and share of a mode that is scattered mostly that way can be far off.", "Tunnelling between branches is in the conductivity, and is left out of the shares of the heat and of the medians. Tunnelling isn't calculated again for any figure in grains, with one isotope or without four-phonon scattering.", "The grains' walls are taken to scatter every phonon.", "Wavevectors q are in the reciprocal axes of the conventional cell.", "The values leave out spin–orbit coupling.", "The remaining notes are on the crystal's structure and ground state.", "The gap in r²SCAN+rVV10 is typically 20 to 30% too narrow, by our tests.", "With spin–orbit coupling a gap in r²SCAN+rVV10 is usually too narrow, so it needn't be nearer the real one than the gap without."], "values": {"conductivity_W_per_m_K": 42, "conductivity_by_axis_W_per_m_K": {"a": 43, "b": 43, "c": 39}, "isotopically_pure_conductivity_W_per_m_K": 42, "conductivity_in_100_nm_grains_W_per_m_K": 12, "lattice_thermal_diffusivity_mm2_per_s": 29, "isochoric_heat_capacity_MJ_per_m3_K": 1.44, "heat_carriers": {"median_free_path_nm": 410, "median_speed_km_per_s": 2.6, "median_lifetime_ps": 140, "percent_of_heat_capacity_that_carries_half_the_heat": 1.6}, "frequency_below_which_heat_is_carried_cm-1": {"50%": 52, "90%": 107}, "percent_of_heat_by_frequency_cm-1": {"0 to 20": 8, "20 to 40": 21, "40 to 60": 29, "60 to 80": 19, "80 to 100": 9, "100 to 120": 8, "120 to 140": 3, "over 140": 2}, "percent_of_heat_by_branch": {"1": 26, "2": 29, "3": 20, "4": 3, "5": 4, "6": 4, "7 to 24": 14}, "modes_that_carry_the_most_heat": [{"branch": 3, "at": "q = (1/11, 0, 1/5)", "equivalent_wavevectors": 8, "frequency_cm-1": 41, "speed_km_per_s": 5.1, "lifetime_ps": 250, "percent_of_heat": 3.5}, {"branch": 3, "at": "q = (1/11, 0, 0)", "equivalent_wavevectors": 4, "frequency_cm-1": 26, "speed_km_per_s": 5.0, "lifetime_ps": 390, "percent_of_heat": 2.7}, {"branch": 3, "at": "q = (1/11, 1/11, 1/5)", "equivalent_wavevectors": 8, "frequency_cm-1": 52, "speed_km_per_s": 5.4, "lifetime_ps": 170, "percent_of_heat": 2.2}, {"branch": 2, "at": "q = (1/11, 0, 0)", "equivalent_wavevectors": 4, "frequency_cm-1": 18, "speed_km_per_s": 3.3, "lifetime_ps": 700, "percent_of_heat": 2.1}, {"branch": 1, "at": "q = (1/11, 0, 0)", "equivalent_wavevectors": 4, "frequency_cm-1": 17, "speed_km_per_s": 3.3, "lifetime_ps": 610, "percent_of_heat": 1.9}, {"branch": 3, "at": "q = (1/11, 1/11, 0)", "equivalent_wavevectors": 4, "frequency_cm-1": 40, "speed_km_per_s": 5.2, "lifetime_ps": 260, "percent_of_heat": 1.8}, {"branch": 3, "at": "q = (2/11, 1/11, 1/5)", "equivalent_wavevectors": 16, "frequency_cm-1": 68, "speed_km_per_s": 4.7, "lifetime_ps": 88, "percent_of_heat": 1.4}, {"branch": 2, "at": "q = (1/11, 0, 1/5)", "equivalent_wavevectors": 8, "frequency_cm-1": 27, "speed_km_per_s": 3.4, "lifetime_ps": 240, "percent_of_heat": 1.4}], "heat_capacity_weighted_anharmonic_linewidth_percent_of_frequency": 0.24, "cubic_forces_at_classical_thermal_displacements_percent_of_harmonic": 17, "four_phonon_percent_of_heat_carrying_phonons_scattering": 15, "tunnelling_percent_of_conductivity": 1}, "structure": {"cell": {"a": 5.914, "c": 11.784}, "sites": [["Al", "8d", 0.2763, 0.25, 0.125], ["Sb", "4a", 0, 0, 0], ["As", "4b", 0, 0, 0.5]], "relaxed_in": "r²SCAN+rVV10", "starting_structure": "a calculated one from the Alexandria database"}, "ground_state": {"method": "r²SCAN+rVV10", "program": "dft", "energy_above_hull_meV_per_atom": 18, "magnetic_order": "none"}, "notes_on_the_results": {"notes": ["The conductivity would be 20% higher without four-phonon scattering, and 1% higher in the relaxation-time approximation.", "Our own correction for the longest sound waves, which phono3py's mesh samples poorly, gives 9% of the conductivity.", "A separate calculation of its harmonic spectrum, by frozen waves, found no imaginary mode at its own wavevectors."]}, "run_times": {"this_property": ["Drawing of randomly displaced supercells: 1 s on 4 vCPUs (Intel Xeon).", "r²SCAN+rVV10 single point, 116 runs: from 5 s (32 atoms, 9 k-points) to 53 s (40 atoms, 9 k-points) on 16 vCPUs, summing to 19 min.", "r²SCAN+rVV10 single point, 28 runs (24 atoms): from 12 s (9 k-points) to 18 s (12 k-points) on 4 vCPUs (AMD EPYC), summing to 7.0 min.", "r²SCAN DFPT permittivity and Born charges with their ground state (8 atoms, 75 k-points, 7×7×7 k-mesh for the density and further k-points of its own for the field's response): 73 s on 4 vCPUs (AMD EPYC).", "phono3py and FourPhonon, phonon Boltzmann transport with three-phonon scattering and randomly sampled four-phonon processes, after a fit of force constants to given forces (8 atoms, 1,210 three-phonon q-points): 3.2 min on 16 vCPUs (Intel Xeon).", "Together these used 6.5 vCPU-hours."]}}